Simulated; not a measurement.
{"formula": "YNbO4", "space_group": "C2/c", "property": "point defect", "of": {"defect": "Ti on Nb's site"}, "method": {"name": "r²SCAN supercell at one k-point, searched from several starting structures in PBEsol, relaxed in VASP, given its energies by single points in our DFT code, corrected for its size, and set against HSE06's band edges", "program": "VASP 6.6.1 for the supercells' structures, with our DFT code for their energies, our DFT code for the band edges and the permittivity, and pydefect 0.10.1 for the correction", "known_error": "Twenty-four acceptors' levels were 0.26 eV from measured ones on average, and mostly too deep, and localised holes were up to 0.8 eV too deep; formation energies were 0.5 eV off for Schottky and Frenkel pairs, nearly all in halides, and a like calculation of neutral oxygen vacancies was 0.8 eV off. All those tests but the oxygen vacancies' had VASP's energies for the supercells, and not our DFT code's. The cells weren't relaxed again in our DFT code, which would usually change the energies only slightly. A capture's relaxation and emission peak are more sensitive to that."}, "notes": ["Charges from +3 to −1 were calculated, in a supercell of 60 atoms whose images lie 9.8 Å apart. There, at one mean-value k-point, away from Γ, VASP relaxed 13 defect structures with PBEsol, and then, with r²SCAN, the best at each charge that the defect held. A relaxation stops, often at its first step in the second functional, once it is predicted to gain under 4 meV more in the first or 8 meV in the second, and that gain is counted. One that runs out of steps may have up to 50 meV left. The size correction (after Kumagai and Oba) uses a static permittivity of 13 to 30 by axis.", "Where Ti has a partly filled d or f shell, its levels are less sure, since r²SCAN misplaces such a shell.", "Only the nearest neighbours are listed, so longer bonds may be left out. In such a compound of Nb, HSE06's gap may be too wide as well as too narrow, and the levels' depths err with it. The edges' error also passes into the formation energies of charged states, and of those with a shallow or localised carrier.", "The remaining notes are on the crystal's structure and ground state.", "In a wide-gap oxide of Ti, V, Nb, Ta, Mo or W, the gap in r²SCAN is typically 0 to 15% below the measured edge of absorption, by our tests."], "caution": "Some of these results are doubtful; see the notes after them.", "structure": {"cell": {"a": 7.084, "b": 10.985, "c": 5.093, "beta": 131.81}, "sites": [["Y", "4e", 0, 0.1285, 0.25], ["Nb", "4e", 0, 0.6081, 0.25], ["O", "8f", 0.1604, 0.2896, 0.6617], ["O", "8f", 0.2469, 0.4675, 0.2017]], "relaxed_in": "r²SCAN", "starting_structure": "a measured one from the Crystallography Open Database"}, "values": {"host_band_gap_eV": 5.24, "stable_charges": null, "transition_levels": [{"charges": "+2/0", "above_valence_band_eV": null, "below_conduction_band_eV": null}, {"charges": "0/-1", "above_valence_band_eV": null, "below_conduction_band_eV": null}], "formation_energy_with_fermi_level_at_valence_band_top_eV": {"+2": 0.04, "+1": null, "0": 1.57, "-1": 2.63}, "formation_energy_with_fermi_level_in_mid_gap_eV": 0.02, "growth_for_these_energies": {"favours_the_defect": "most", "chemical_potentials_from_elements_at_0_K_eV": {"Ti": -7.79, "Nb": -7.97}, "in_equilibrium_with": ["O₂ gas at 1000 K and 1 bar", "solid Y₂Ti₂O₇ from the Materials Project"]}, "unpaired_electrons": {"+2": 1, "0": 1, "-1": 0}, "capture_of_a_carrier": {"charge_before": 0, "captures": "electron", "zero_phonon_line_eV": 4.17, "relaxation_energy_eV": 1.17, "mean_phonon_energy_meV": 53, "huang_rhys_factor": 22.3, "classical_barrier_to_nonradiative_capture_eV": 1.92, "emission_peak_if_radiative_eV": 3.0, "emission_width_at_300_K_eV": 0.67}}, "ground_state": {"method": "r²SCAN", "program": "our DFT code", "energy_above_hull_meV_per_atom": 0, "magnetic_order": "none"}, "notes_on_the_results": {"notes": ["Aligned by the mean electrostatic potential, HSE06's valence-band top lies 0.71 eV below r²SCAN's, and its conduction-band bottom 0.43 eV above r²SCAN's, whose gap is 4.10 eV with the supercell's settings. Unless it is said below, a deep level stays put while those edges move, so its depth changes by that edge's shift.", "The formation energies and levels are from single points in our DFT code with r²SCAN, at the same k-point, on the structures that VASP relaxed: the perfect cell's and the defect's at charges of +2, +1, 0 and −1, and also as the trapped hole distorts it. The elements' energies are our DFT code's too, as the chemical potentials are. The structures, the spins, the orbitals that decide which states count and the relaxation that follows a capture are VASP's. So are r²SCAN's own gap and band edges above, and the energy by which the perfect crystal traps a carrier, which therefore compares only roughly with the energies here.", "The level (+2/0) isn't settled, since if the localised hole comes out too deep, it comes out too near the valence band. At the level (0/−1) the hole is localised on a single O (one with 1 Ti and 2 Y neighbours). Its energy is taken from the orbital that it empties, in the distorted cell with that orbital filled, since r²SCAN would spread it out, and moves with the valence-band top from r²SCAN to HSE06.", "At a charge of −1, it has 4 O at 1.82 to 1.91 Å, where Nb had 4 O at 1.85 to 1.92 Å. At a charge of +2, with one unpaired electron and 71% of the atoms' spin on two O, it has 6 O at 1.84 to 2.01 Å, where Nb had 4 O at 1.85 to 1.92 Å, and lies 0.6 Å off the site, and one O atom has moved 1.2 Å off its site. At a charge of 0 the defect has the localised hole. 71% of its orbital is on one O, with 7% on another O nearby. The first O's bond to Ti, of 1.82 Å, lengthens by 0.18 Å, and its 2 bonds to Y, of 2.28 to 2.36 Å, lengthen by 0.10 Å.", "At a charge of 0 the defect can capture an electron from the conduction-band bottom, which frees 4.17 eV. The atoms then move, by 2.5 amu^½ Å in mass-weighted distance, and give 1.17 eV to phonons, so the emission peaks at 3.00 eV. Of that relaxation, 0.35 eV is the correction for the cell's size, mostly for the ions' polarisation beyond it. The motion and its forces are only those within the cell. By the forces that set off that motion, the phonons' mean energy is 53 meV, and so the Huang–Rhys factor is 22. That makes the band 0.58 eV wide at half its height in the cold, and 0.67 eV at 300 K. The two states' parabolas cross 1.9 eV up, which is the classical barrier to capture without light. Any error in HSE06's gap passes into these energies. Stiff modes rule the phonons' mean energy, so the Huang–Rhys factor is a lower bound. The electron is taken from its band's edge, though by this method it first traps itself in this crystal, by 0.65 eV, which would lower the zero-phonon line by as much. In our tests in GaN, this method's emission peaks were 0.15 to 0.9 eV too low.", "By this method a hole also traps itself in the perfect crystal, by 0.35 eV, so no more than the rest of its depth binds it to the defect.", "O₂ is taken as no richer than at 1000 K and 1 bar, and all else is at 0 K. With the Fermi level less than 2.60 eV below the conduction-band bottom its energy is below zero, so it would form until it had pushed the Fermi level back.", "With two or more holes, this defect may have a lower structure than the search found, since two O atoms can then bond, and not every pair was tried. So the values that this is likeliest to change aren't given, and the others are for the structures that were found."]}, "run_times": {"this_property": ["Our DFT code, r²SCAN single point, 7 runs: from 4 s (12 atoms, 75 k-points) to 2.6 min (60 atoms, 1 k-point, spin-polarised, charged cell) on 4 vCPUs (Intel Xeon), summing to 8.2 min.", "Our DFT code, HSE06 single point with band energies (12 atoms, 45 k-points, bands at 6 k-points): 35 s on 16 vCPUs (Intel Xeon).", "Our DFT code, r²SCAN single point with band energies, 2 runs (12 atoms, 128 k-points): 9 s (bands at 4 k-points) and 33 s (bands at 15 k-points) on 4 vCPUs (Intel Xeon).", "Our DFT code, r²SCAN DFPT Γ-point phonons, permittivity and Born charges with their ground state (12 atoms, 75 k-points): 2.4 min on 16 vCPUs (Intel Xeon).", "pydefect, finite-size charge corrections, 22 runs: 2 to 4 s each on 4 vCPUs, summing to 51 s.", "Its runs, timed or not, include those on the perfect crystal, and any on an element, but not those behind its hull of competing phases."]}}